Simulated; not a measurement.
{"formula": "Ba2HCl3", "space_group": "Ibam", "property": "relaxed structure and formation energy", "method": {"name": "r²SCAN+rVV10", "program": "dft"}, "notes": ["A learned potential took the relaxation's first steps, and DFT finished it. No distortion of lower symmetry was looked for, except any that an order of spins or orbitals brings, so the crystal may be unstable against one.", "The hull is built from a list of measured and predicted phases of these elements, in the same method. Most of those were relaxed by a learned potential and then loosely by DFT, which in a few left the potential's cell as it was.", "A label such as Cl1 counts that element's sites, in the structure's order.", "The formation energy is relative to bcc Ba, H₂ molecules and Cl₂ molecules.", "Our list of phases has no other structure of this formula, so none was compared.", "The gap of a halide in r²SCAN+rVV10 is typically 25 to 35% too narrow, by our tests."], "values": {"formation_energy_eV_per_atom": -2.415, "energy_above_hull_meV_per_atom": 58, "cohesive_energy_eV_per_atom": 4.2, "band_gap_eV": 4.47, "gap_is_direct": false, "least_direct_gap_eV": 4.65, "density_g_per_cm3": 3.94, "volume_Å3_per_atom": 26.84, "magnetic_order": "none", "dimensions_of_bonding": 3, "is_polar": false, "nearest_neighbours_Å": {"Ba–H": 2.76, "Ba–Cl": 3.01}, "neighbours": {"Ba": "2 H at 2.76 Å and 7 Cl at 3.01 to 3.76 Å [1 more Cl at 4.42 Å]", "H": "4 Ba at 2.76 Å", "Cl1": "4 Ba at 3.01 Å", "Cl2": "5 Ba at 3.13 to 3.76 Å"}, "lowest_mixture_of_other_formulas": [{"formula": "BaCl2", "space_group": "Pnma", "share_of_atoms": 0.5, "formation_energy_eV_per_atom": -3.03, "structure_is_from": "the Materials Project"}, {"formula": "BaHCl", "space_group": "P4/nmm", "share_of_atoms": 0.5, "formation_energy_eV_per_atom": -1.915, "structure_is_from": "the Materials Project"}], "energy_above_that_mixture_meV_per_atom": 58}, "structure": {"cell": {"a": 6.624, "b": 15.077, "c": 6.449}, "sites": [["Ba", "8j", 0.2166, 0.1138, 0], ["H", "4a", 0, 0, 0.25], ["Cl", "4b", 0.5, 0, 0.25], ["Cl", "8j", 0.2354, 0.8205, 0]], "relaxed_in": "r²SCAN+rVV10", "before_relaxation": {"source": "a calculated one from the Alexandria database", "space_group": "Ibam", "cell": {"a": 7.438, "b": 14.38, "c": 6.531}, "sites": [["Ba", "8j", 0.2091, 0.1082, 0], ["H", "4a", 0, 0, 0.25], ["Cl", "4b", 0.5, 0, 0.25], ["Cl", "8j", 0.1867, 0.8194, 0]]}}, "notes_on_the_results": {"notes": ["Through its 2 H and 7 Cl, Ba shares faces with 4 Ba, edges with 8 Ba, and corners with 4 Ba.", "No moments survive from a start with parallel spins.", "The band gap is indirect, from the zone-boundary point k = (0.5, 0.5, 0) to a point near k = (0, 0.17, 0). The least direct gap lies at Γ. Here k is in the reciprocal axes of the conventional cell."], "on_the_method": {"known_error": "On compounds with a large volume per atom in our tests, it missed measured formation enthalpies by 0.06 eV per atom and volumes by 1.7% on average. Its competing phases and elements may have used any of our builds. Put on one zero, their energies agreed within 0.13 meV per atom in nine of ten, but about one magnetic run in fifty ended in another state."}}, "run_times": {"relaxation_and_ground_state": ["The learned potential PET-MAD, first guess at the structure, which DFT may not use (12 atoms): 10 s on 4 vCPUs (AMD EPYC).", "r²SCAN+rVV10 single point, 2 runs (12 atoms): 18 s (32 k-points, spin-polarised) and 21 s (120 k-points) on 4 vCPUs (Intel Xeon).", "r²SCAN+rVV10 relaxation, 2 runs (12 atoms, 32 k-points): 16 s (2 steps) and 26 s (9 steps) on 4 vCPUs (Intel Xeon).", "r²SCAN+rVV10 single point with band energies (12 atoms, 32 k-points, bands at 48 k-points): 7 s on 16 vCPUs (Intel Xeon).", "r²SCAN+rVV10 single point with band energies (12 atoms, 32 k-points, bands at 9 k-points): 17 s on 4 vCPUs (Intel Xeon).", "Together these used 9.1 vCPU-minutes."]}}